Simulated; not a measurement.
{"formula": "PtCu2Zn6", "space_group": "P-3m1", "property": "relaxed structure and formation energy", "method": {"name": "r²SCAN", "program": "dft", "known_error": "On alloys and other crystals with few anions or none in our tests, it missed measured formation enthalpies by 0.05 eV per atom and volumes by 1.5% on average. Its competing phases and elements may have used any of our builds. Put on one zero, their energies agreed within 0.13 meV per atom in nine of ten, but about one magnetic run in fifty ended in another state."}, "notes": ["A learned potential took the relaxation's first steps, and DFT finished it. No distortion of lower symmetry was looked for, except any that an order of spins or orbitals brings, so the crystal may be unstable against one.", "The values with spin–orbit coupling rest on a further run, with no atom moved. All the others leave it out.", "The hull is built from a list of measured and predicted phases of these elements, in the same method. Most of those were relaxed by a learned potential and then loosely by DFT, which in a few left the potential's cell as it was.", "In our tests the cohesive energies of 22 transition metals missed by 0.4 eV per atom on average, and a compound carries its elements' errors in proportion.", "The states at the Fermi level are averaged over about 0.1 eV.", "A label such as Zn1 counts that element's sites, in the structure's order.", "The formation energy is relative to fcc Pt, fcc Cu and hcp Zn.", "Our list of phases has no other structure of this formula, so none was compared."], "values": {"formation_energy_eV_per_atom": -0.192, "energy_above_hull_meV_per_atom": 72, "cohesive_energy_eV_per_atom": 2.67, "band_gap_eV": 0.0, "states_at_fermi_level_per_eV_per_atom": 0.19, "unenhanced_sommerfeld_coefficient_mJ_per_K2_per_mol_of_atoms": 0.44, "density_g_per_cm3": 9.84, "volume_Å3_per_atom": 13.4, "magnetic_order": "none", "formation_energy_with_spin_orbit_eV_per_atom": -0.185, "band_gap_with_spin_orbit_eV": 0.0, "states_at_fermi_level_with_spin_orbit_per_eV_per_atom": 0.19, "dimensions_of_bonding": 3, "is_polar": false, "nearest_neighbours_Å": {"Zn–Zn": 2.52, "Cu–Zn": 2.54, "Pt–Zn": 2.58}, "neighbours": {"Pt": "8 Zn (2 at 2.58 and 6 at 2.60 Å) and 6 Cu at 2.95 Å", "Cu": "8 Zn (3 at 2.54, 1 at 2.58 and 4 at 2.60 Å) and 3 Pt at 2.95 Å", "Zn1": "1 Pt at 2.58 Å, 3 Cu at 2.60 Å and 10 Zn at 2.64 to 2.95 Å", "Zn2": "10 Zn at 2.52 to 2.95 Å and 1 Cu at 2.58 Å", "Zn3": "4 Cu (3 at 2.54 and 1 at 2.60 Å), 3 Pt at 2.60 Å and 4 Zn (1 at 2.67 and 3 at 2.94 Å)"}, "lowest_mixture_of_other_formulas": [{"formula": "Cu5Zn8", "space_group": "I-43m", "share_of_atoms": 0.532, "formation_energy_eV_per_atom": -0.126, "structure_is_from": "the Materials Project"}, {"formula": "PtZn3", "space_group": "I4/mmm", "share_of_atoms": 0.444, "formation_energy_eV_per_atom": -0.441, "structure_is_from": "the Materials Project"}, {"formula": "Cu3Zn", "space_group": "Pm-3m", "share_of_atoms": 0.023, "formation_energy_eV_per_atom": -0.076, "structure_is_by_analogy": true}], "energy_above_that_mixture_meV_per_atom": 72}, "structure": {"cell": {"a": 4.213, "c": 7.844}, "sites": [["Pt", "1a", 0, 0, 0], ["Cu", "2d", "1/3", "2/3", 0.2133], ["Zn", "2c", 0, 0, 0.3292], ["Zn", "2d", "1/3", "2/3", 0.5416], ["Zn", "2d", "1/3", "2/3", 0.8814]], "relaxed_in": "r²SCAN", "before_relaxation": {"source": "a calculated one from the Alexandria database", "space_group": "P-3m1", "cell": {"a": 4.272, "c": 8.014}, "sites": [["Pt", "1a", 0, 0, 0], ["Cu", "2d", "1/3", "2/3", 0.211], ["Zn", "2c", 0, 0, 0.3266], ["Zn", "2d", "1/3", "2/3", 0.5413], ["Zn", "2d", "1/3", "2/3", 0.8853]]}}, "notes_on_the_results": {"notes": ["No lower state came from starting with parallel spins."]}, "run_times": {"relaxation_and_ground_state": ["The learned potential PET-MAD, first guess at the structure, which DFT may not use (9 atoms): 12 s on 4 vCPUs (AMD EPYC).", "r²SCAN single point, 5 runs (9 atoms): from 9 s (108 k-points, spin-polarised) to 17 s (972 k-points) on 4 vCPUs (AMD EPYC), summing to 60 s.", "r²SCAN relaxation, 2 runs (9 atoms): 10 s (375 k-points, 5 steps) and 21 s (972 k-points, 7 steps) on 16 vCPUs (AMD EPYC).", "r²SCAN single point with band energies (9 atoms, 450 k-points, bands at 202 k-points): 11 s on 16 vCPUs (AMD EPYC).", "r²SCAN single point with density of states (9 atoms, 196 k-points, 1,568-point k-mesh for the density of states): 16 s on 4 vCPUs (AMD EPYC).", "r²SCAN+SOC single point with density of states (9 atoms, 196 k-points, 1,568-point k-mesh for the density of states): 22 s on 16 vCPUs (AMD EPYC).", "Together these used 23 vCPU-minutes."]}}